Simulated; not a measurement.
{"film": "Rh", "face": "Rh(100)", "precursor": "Rh(MeCp)(chd)", "co_reactants": ["NH3"], "abbreviations": {"MeCpH": "1-methylcyclopentadiene, C6H8", "MeCp": "methylcyclopentadienyl, C6H7", "chd": "1,3-cyclohexadiene, C6H8", "C6H6": "benzene, C6H6"}, "about": "A calculated cycle of thermal atomic layer deposition (ALD), in growth on one face of the film itself, so it says nothing of nucleation on another material. Its values are calculated, and use a measurement only where they say so. The precursor and the process may never have been tried, and volatility wasn't calculated. * marks an adsorbed species, (g) a gas and (s) a solid. Formulas show which atoms are joined, and no multiple bonds.", "caveat": "In rev-vdW-DF2's tests of this slab with Cl, CO and an adatom, a finer k-mesh than the energies' moved an energy of adsorption by up to 0.01 eV (0.6%), a wider cell (where the site was the same) by 0.007 eV (0.4%), and more held layers by 0.02 eV (1.1%), where the percentages are of those energies' mean size.", "series": ["Thermal ALD on Rh(100) with NH3, in which the metal's precursor changes", "Thermal ALD on Rh(100) from Rh(MeCp)(chd), in which the co-reactant changes", "Thermal ALD from Rh(MeCp)(chd) and NH3, in which the film or its face changes"], "conditions": "Rh(MeCp)(chd) at 10 Pa for 2 s, then NH3 at 100 Pa for 10 s, each followed by 5 s in vacuum.", "method": {"slab": "The slab was cut from the crystal at rev-vdW-DF2's lattice (a = 3.811 Å), and is 7.6 Å thick, with its lowest 60% of atoms held. In rev-vdW-DF2 its surface energy is 14% above that of the lowest face that was tried, (111).", "dft": "Plane-wave PAW DFT in our DFT code. Each adsorbed fragment and each step was calculated alone on a slab about 11 to 14 Å wide. Learned potentials proposed poses and paths, and rev-vdW-DF2 gave the structures and the adsorbates' harmonic vibrations. r²SCAN+rVV10, optB88-vdW and RPBE are single points on those. optB88-vdW is close kin to rev-vdW-DF2, so their agreement shows little. RPBE has no dispersion, and can leave a molecule unbound on those structures, which acts as a false barrier to its landing, so its kinetics means little for bulky precursors.", "network": "The steps were listed by rule: the loss of each ligand, the scissions of small fragments, chosen transfers of H and of ligands, and the ways to volatile products. A step outside that list may be faster. A metal complex or silane that any of our cycles doses is taken only in the pose in which it lands, even where a step makes it on the face. Some have a form that is lower by 0.2 to about 2 eV, so such a step can be far too slow. A larger ligand breaks down only by the one or two routes that a rough search with the learned potential PET-MAD found easiest, and takes H in one order. That choice matters: for one Ru precursor, adding other cycles' carbon fragments cut the growth 7 to 600 times, and the precursor's own deposition thousands of times.", "rates": "Harmonic transition-state theory, on the adsorbates' own modes less a saddle's lowest, with those under 50 cm⁻¹ raised to that, and ideal gases with their full entropy. There's no tunnelling, and equivalent paths count once. Diffusion and a molecule's landing in its adsorbed state are assumed to have no barrier. An atom joins or leaves a solid, with no barrier, as a bare adatom. On a flat face a lone one usually lies well above the solid, so the last ligand may leave more easily at a real step or island. A metal atom can also do so with one of the face's O, as at a kink, and in a further run with one halogen. Either can give etching, which may or may not be real. Where DFT's layers of a compound film's own elements, or of Al or Zn, gather into islands, atoms also pass straight between those and the solids, which can speed etching as well as growth, though a step's values are a lone adatom's. Other atoms first have to leave theirs.", "simulation": "Our own mean-field rate equations, with 15 sites a nm² and nothing fitted to measurements, ran from the clean face for up to 100 cycles. Residues can go on building up for thousands, so even a growth that isn't marked as still changing may later fall, or stop. By-products never return, one with a metal, Si or B but no C or H leaves no faster than its vapour pressure in that functional allows (where it isn't also a reactant, and the calculated solids and 100 Pa of O2 can make it up; RPBE's is often many powers of ten above the others', and can give false etching), and the face keeps its structure. In a cycle, residues stay on top and block the face, and a solid that their chemical potentials favour is only noted. The precursor was also run by itself, on the steps that all its cycles on this face share, and once more with its metal's carbides, nitrides, oxides and phosphides free to grow and one atomic layer of the film within reach. Any carbon of its own can also become graphite, with no barrier, in a third such run, and in no other. In those three its own O, and its N except on a nitride, are crowded as its other fragments are. No other solid has a surface of its own, so the model can miss the growth of an oxide that ends a real window. The cycles ended sooner only where they repeated exactly, or were very slow to integrate. Any others are marked as still changing if their deposit varied by over 5% plus 0.005 atoms a nm² in the last 30, unless they swing. A swing's mean can depend on the time steps. Bare foreign adatoms that are under 1e-20 a site name no solid, unless the face also holds islands of them, or bare carbon chains.", "crowding": "A fragment's binding weakens as in DFT's layers of it, or of one with the same two or more atoms other than H, and steeply beyond the densest, which a small cell can make too sharp for a large ligand. Any other, and NH3, is raised by the layer's spreading pressure times its van der Waals footprint, and if it's volatile by at most its binding. Any attraction in DFT's layers is left out, unless single atoms gather into islands. A gas with a calculated vapour pressure counts as volatile above 1e-4 Pa, a sharp switch that can itself start or stop the growth. Only this cycle's own layers lend their curves, so another cycle on this face may crowd the same fragment differently. A molecule that may lie on top of the layer takes almost no room, so one that evaporates slowly can pile up past a layer. A metal complex's saddle is raised as its reactants are, and any other by the mean of its two sides. There are no hydrogen bonds between unlike species, so NH3 and H2O are hindered too much. In 5678 of our rev-vdW-DF2 calculations of a fragment or a saddle in a layer of another, made after this rule was chosen, the mean rise was 0.52 eV, and 0.80 eV by this rule, whose mean error was 0.50 eV (77% of the rises' mean size). 40% of those layers were of O, CO, Cl or F, and 75% on pure metals. A full layer can jam, since a step's products need their whole size in it, which can give a false lack of growth. Growth can be very sensitive to those sizes: making one residue 7% smaller cut one cycle's a hundredfold, and giving fragments that differ only in H their own sizes, in place of one, moved some onsets by over 200 K, in several functionals alike. The model also assumes that H crowds only H, that bare metal atoms crowd only each other, that a co-reactant's own O, N, halogen, Si, B, Al or Zn species crowd only each other (but for O beside a halide or oxide precursor), and that all the rest crowd each other. In DFT's layers those groups do crowd each other. The assumption stands in for a real layer's defects and for reactions on top of it, so the groups' amounts can add up to more than a real face holds. One further run has a single group. Where a layer was calculated in two cells, and its lone fragment binds more strongly in the wider one than in the narrower, that gain is left out, as is any smaller repulsion."}, "checks_against_measurements": ["This model missed our pass mark against published processes (70% of each outcome right, and temperatures within 50 K, better than guessing their median and 75% in order). So did an earlier version, whose cases guided its changes. It ran at its own doses, on flat faces, and is fitted to no case, but wasn't built blind to any. Growth counted, self-limited or not, at any temperature that the paper tried, unless one foreign solid stayed favoured. The figures are rev-vdW-DF2's. Its new cases are too few for a pass. Of 6 processes that grew the metal, it grew it in 3, but all of those are just old cases with one more dose. In 6 that grew an oxide or a nitride, it grew no metal, but nothing else either. For 7 precursors, its temperatures of decomposition were a mean 219 K from the published ones (42% of the absolute temperature; +162 K with its sign), or 120 K (23%; +40 K) if their carbon can become graphite, against 85 K for guessing their median. Many of the published ones are only upper bounds, and one is disputed. On the old cases, which are no test of the changes, it grew the metal in 19 of the 24 that did (RPBE in 4, and rev-vdW-DF2 in 2 if every adsorbate crowds every other), and wrongly in 3 of the 11 that didn't. It was off by 78 K (16%; +58 K) in 18 lowest reported temperatures of growth, against 47 K for guessing, and by 267 K (50%; +255 K) in 8 of decomposition, or 126 K (24%; +37 K) with graphite, against 86 K. Temperatures outside 50 to 650 °C count as those ends, and without graphite 9 of the 15 precursors didn't decompose below 650 °C. Most of the processes that grew the metal burn the ligands of Ru, Rh or Ir, and none confirms the model's growth from a chloride, or of a silicide or an aluminide.", "The model also missed our pass mark on published processes for Co, Cu, Ni, Pt, W and four nitrides, with no silicide or aluminide among them. They were listed beforehand, but the model was then changed after runs on closely related cycles, and a few weren't calculated. In rev-vdW-DF2 it grew the metal in 13 of 15 that did (7 if every adsorbate crowds every other, and 4 in RPBE), though two of those were only a Cu precursor's own decomposition. The count stayed at 13 until more of nitrogen's steps were added, which made it 14, but that came after these results had been seen, so the gain is no test. It grew the metal in just 2 of 12 more that had been set aside as poorer tests. It grew a conducting nitride in 2 of 10 that did, and only from 450 °C. Of 28 that gave an oxide, another nitride or nothing, it wrongly grew the conductor in 11 (4 with that crowding), and nothing in 14. With O₂ or O₃ as the only co-reactant, all 12 processes of Co, Cu, Ni and W really gave oxides, but it gave the metal in 7. It was off by a mean 122 K (23% of the absolute temperature; +89 K with its sign) in 11 lowest reported temperatures of growth, most of all on the nitrides, against 79 K for guessing their median. In 11 temperatures of decomposition, many only bounds and none on Cu or Ni, it was off by 264 K (51%; +264 K), or 135 K (26%; +84 K) with graphite, against 66 K. Those figures count as 650 °C the 2 that didn't grow below that, and the 7 that didn't decompose (1 with graphite).", "Against the tabulated enthalpies of 26 whole reactions of 12 precursors (halides, carbonyls and RuO₄), for each molecule of precursor, the mean absolute error was 1.57 eV (47% of the mean size) in rev-vdW-DF2, 1.59 (47%) in r²SCAN+rVV10, 1.94 (57%) in optB88-vdW and 1.76 (52%) in RPBE. Every one was too far uphill in every method, so the methods' spread doesn't show this error. VASP repeated three of them in all but RPBE, and was a further 0.05 to 0.36 eV uphill (2% to 13% of the error). In rev-vdW-DF2, 93 differences between them of over 0.3 eV (5.1 on average) were 15% off, and 95% had the right sign. So rev-vdW-DF2 missed our pass mark (0.5 eV and 15%). For 3 that burn two precursors' ligands, the mean absolute error was 5.53 eV (8.9% of the mean size) in rev-vdW-DF2, 4.46 (7.1%) in r²SCAN+rVV10, 5.67 (9.1%) in optB88-vdW and 4.88 (7.8%) in RPBE. So rev-vdW-DF2 missed our pass mark (the same).", "Against 15 barriers of small molecules on Ru, Rh, Ir and NiAl, derived from measurements (three are those of functionals that match molecular beams, one of them RPBE), the mean absolute error was 0.41 eV (46% of the mean size) in rev-vdW-DF2, 0.50 (55%) in r²SCAN+rVV10, 0.35 (39%) in optB88-vdW and 0.16 (18%) in RPBE. On average rev-vdW-DF2 put the 7 from the gas 0.56 eV (77%) too low, the 5 splittings on the surface 0.29 eV (31%) too low and the 3 recombinations 0.28 eV (22%) too high. In rev-vdW-DF2, 29 differences between them of over 0.2 eV (0.87 on average) were 58% off, and 86% had the right sign. So rev-vdW-DF2 missed our pass mark (0.2 eV and 25%, with differences under 50% off and 85% right in sign). RPBE met it. Trends between faces are barely tested. No measured case had a halogen, a precursor or a large ligand, or was on Mo or a silicide.", "Against 9 binding energies of H, O and small molecules on Ru, Rh and Ir, derived from measurements, the mean absolute error was 0.33 eV (29% of the mean size) in rev-vdW-DF2, 0.49 (43%) in r²SCAN+rVV10, 0.33 (29%) in optB88-vdW and 0.29 (25%) in RPBE. In rev-vdW-DF2, all of them were too strong. RPBE's error is mostly that of NH₃ and two alkanes, which it binds too weakly or not at all. In rev-vdW-DF2, 7 differences between them of over 0.2 eV (0.61 on average) were 25% off, and 100% had the right sign. So rev-vdW-DF2 missed our pass mark (0.2 eV and 25%, with differences under 50% off and 85% right in sign). Trends between faces are barely tested. No measured case had a halogen, a precursor or a large ligand, or was on Mo or a compound."], "this_network": {"fragments": 94, "steps": {"with a saddle": 121, "with no saddle on their lowest proposed path": 1, "with an estimated top": 3}, "layers": 13}, "how_steps_are_given": "Each functional's list is the reaction energy and the barrier (electronic, in eV), and log10 of the rate constant per second at 200, 300 and 400 °C. All are for the bare face, and count from reactants that lie apart, so crowding changes them. A rate is the constant times each reactant's coverage, and a landing's is for one site at its dose's pressure. The bonds and the prefactor are rev-vdW-DF2's, and the prefactor goes with the electronic barrier at 300 °C. The lists of fastest steps rank only scissions, chosen transfers and desorption, and not additions or most other reverse steps, which may be faster.", "cycle": {"simulation": "rev-vdW-DF2's at 450 °C", "outcome": "self-limited growth", "its last cycle's balance for each Rh atom, to two figures, without traces but with side reactions, which an endless supply of gas can make huge": "Rh(MeCp)(chd)(g) + 6500 NH3(g) → Rh(s) + 0.05 cyclo[C(CH2)CHCHCHCH](g) + 0.87 C6H6(g) + 6.5 HCN(g) + 9700 H2(g) + 3200 N2(g)", "route": "One closed route along that cycle's net flows, for one unit of Rh. Others run beside it, so its net reaction needn't be the balance.", "net": {"reaction": "Rh(MeCp)(chd)(g) + 6 NH3(g) → Rh(s) + C6H6(g) + 6 HCN(g) + 21/2 H2(g)", "electronic energy, and free energy at 200, 300 and 400 °C with each gas at 1 bar, in eV": {"rev-vdW-DF2": [12.55, 3.39, 1.99, 0.56], "r²SCAN+rVV10": [14.1, 4.95, 3.54, 2.11], "optB88-vdW": [11.76, 2.61, 1.2, -0.23], "RPBE": [11.61, 2.46, 1.05, -0.38]}, "agreement": "The functionals agree on the sign at 300 °C, where they differ by up to 2.49 eV, or 128% of its mean size.", "by_other_methods": {"about": "Enthalpy at 298 K, partly from measurement. The gases and the solid's free atoms are in each method, in Gaussians, with rev-vdW-DF2's vibrations. The atoms condense by their elements' measured enthalpies of sublimation (CRC Handbook, 2000), and a compound forms from its elements in rev-vdW-DF2. It has no spin–orbit coupling, whose lowering of a heavy atom would put deposition further downhill. No rate or simulation uses it. Against the tabulated enthalpies of 12 reductions of gaseous halides and oxides by H₂, the mean absolute error was 0.46 eV (20% of the mean size) in ωB97M-V, 0.55 (23%) in ωB97M(2) and 0.35 (15%) in CCSD(T). So ωB97M-V missed our pass mark (0.5 eV and 15%). On the 26 reactions by which the slabs' methods were checked, the mean absolute error was 0.72 eV (21% of the mean size) in ωB97M-V, 0.85 (25%) in ωB97M(2) and 0.32 (9.4%) in CCSD(T). On the 3 that burn ligands, the mean absolute error was 1.68 eV (2.7% of the mean size) in ωB97M-V, 1.68 (2.7%) in ωB97M(2) and 0.32 (2.1%) in CCSD(T) (on the 1 that gave a value). No scored case had Rh or Ir.", "enthalpy_at_25_°C_eV": {"CCSD(T)": 9.84, "ωB97M-V": 10.18, "ωB97M(2)": 10.4}}}, "doses": [{"dose": "Rh(MeCp)(chd)", "sum": "Rh(MeCp)(chd)(g) → Rh(s) + C6H6(g) + 9/2 H2(g) + 6 C*", "steps": [{"step": "Rh(MeCp)(chd)(g) → Rh(MeCp)(chd)*", "rev-vdW-DF2": [-1.75, 0.0, 3.7, 3.7, 3.6], "r²SCAN+rVV10": [-2.19, 0.0, 3.7, 3.7, 3.6], "optB88-vdW": [-1.73, 0.0, 3.7, 3.7, 3.6], "RPBE": [0.17, 0.17, -2.4, -2.0, -1.7]}, {"step": "Rh(MeCp)(chd)* → Rh(cyclo[C(CH2)CHCHCHCH])(chd)* + H*", "rev-vdW-DF2": [-3.13, 0.34, 10.1, 10.6, 10.9], "r²SCAN+rVV10": [-3.48, 0.31, 10.4, 10.8, 11.1], "optB88-vdW": [-3.04, 0.42, 9.2, 9.8, 10.3], "RPBE": [-1.87, 0.43, 9.1, 9.8, 10.2], "bonds_at_the_saddle": "C–H 1.41 Å", "log10_prefactor": 13.6}, {"step": "Rh(cyclo[C(CH2)CHCHCHCH])(chd)* → Rh(chd)* + cyclo[C(CH2)CHCHCHCH]*", "rev-vdW-DF2": [-0.13, 0.19, 10.6, 10.9, 11.1], "r²SCAN+rVV10": [-0.15, 0.13, 11.1, 11.4, 11.5], "optB88-vdW": [-0.15, 0.21, 10.3, 10.7, 10.9], "RPBE": [-0.26, 0.21, 10.4, 10.7, 10.9], "bonds_at_the_saddle": "Rh–C 2.87 Å", "log10_prefactor": 12.5}, {"step": "Rh(chd)* → Rh(cyclo[CH2CHCHCHCHCH])* + H*", "rev-vdW-DF2": [-0.57, 0.77, 5.8, 7.1, 8.0], "r²SCAN+rVV10": [-0.71, 0.79, 5.7, 7.0, 7.9], "optB88-vdW": [-0.49, 0.83, 5.2, 6.6, 7.6], "RPBE": [-0.19, 0.74, 6.2, 7.4, 8.3], "bonds_at_the_saddle": "C–H 1.45 Å", "log10_prefactor": 13.9}, {"step": "Rh(cyclo[CH2CHCHCHCHCH])* → Rh* + cyclo[CH2CHCHCHCHCH]*", "rev-vdW-DF2": [-0.18, 0.28, 9.4, 10.0, 10.4], "r²SCAN+rVV10": [-0.13, 0.3, 9.2, 9.8, 10.2], "optB88-vdW": [-0.21, 0.25, 9.7, 10.2, 10.6], "RPBE": [-0.29, 0.24, 9.8, 10.3, 10.7], "bonds_at_the_saddle": "Rh–C 3.33 Å", "log10_prefactor": 12.4}, {"step": "cyclo[CH2CHCHCHCHCH]* → C6H6* + H*", "rev-vdW-DF2": [-0.82, 0.22, 10.7, 11.0, 11.2], "r²SCAN+rVV10": [-0.93, 0.18, 11.1, 11.3, 11.5], "optB88-vdW": [-0.77, 0.28, 10.1, 10.5, 10.8], "RPBE": [-0.71, 0.29, 10.0, 10.4, 10.7], "bonds_at_the_saddle": "C–H 1.22 Å", "log10_prefactor": 12.9}, {"step": "cyclo[C(CH2)CHCHCHCH]* → cyclo[C(CH)CHCHCHCH]* + H*", "rev-vdW-DF2": [0.28, 0.84, 5.6, 6.9, 7.8], "r²SCAN+rVV10": [0.23, 0.83, 5.7, 6.9, 7.8], "optB88-vdW": [0.39, 0.95, 4.4, 5.9, 7.0], "RPBE": [0.46, 1.0, 3.9, 5.4, 6.6], "bonds_at_the_saddle": "C–H 1.64 Å", "log10_prefactor": 14.3}, {"step": "C6H6* → C6H6(g)", "rev-vdW-DF2": [2.91, 2.91, -13.9, -8.6, -4.8], "r²SCAN+rVV10": [3.36, 3.36, -18.7, -12.5, -8.2], "optB88-vdW": [2.76, 2.76, -12.3, -7.2, -3.7], "RPBE": [1.21, 1.21, 4.2, 6.4, 7.9], "log10_prefactor": 17.0}, {"step": "cyclo[C(CH)CHCHCHCH]* → cyclo[C(C)CHCHCHCH]* + H*", "rev-vdW-DF2": [-0.06, 0.57, 8.4, 9.2, 9.9], "r²SCAN+rVV10": [-0.17, 0.51, 8.9, 9.7, 10.3], "optB88-vdW": [0.02, 0.64, 7.6, 8.6, 9.3], "RPBE": [0.0, 0.62, 7.8, 8.7, 9.4], "bonds_at_the_saddle": "C–H 1.56 Å", "log10_prefactor": 14.2}, {"step": "cyclo[C(C)CHCHCHCH]* → CHCHCHCHCC*", "rev-vdW-DF2": [0.12, 0.81, 4.8, 6.3, 7.3], "r²SCAN+rVV10": [0.04, 0.8, 4.9, 6.3, 7.4], "optB88-vdW": [0.1, 0.83, 4.6, 6.1, 7.1], "RPBE": [0.13, 0.82, 4.7, 6.2, 7.2], "bonds_at_the_saddle": "C–C 1.96 Å", "log10_prefactor": 13.4}, {"step": "CHCHCHCHCC* → CCHCHCHCC* + H*", "rev-vdW-DF2": [-0.1, 0.63, 8.2, 9.2, 9.8], "r²SCAN+rVV10": [-0.1, 0.61, 8.5, 9.4, 10.0], "optB88-vdW": [-0.06, 0.76, 6.9, 8.0, 8.9], "RPBE": [-0.23, 0.72, 7.3, 8.4, 9.2], "bonds_at_the_saddle": "C–H 1.54 Å", "log10_prefactor": 14.7}, {"step": "CCHCHCHCC* → CCCHCHCC* + H*", "rev-vdW-DF2": [-0.16, 0.51, 8.7, 9.4, 9.9], "r²SCAN+rVV10": [-0.34, 0.38, 10.0, 10.5, 10.9], "optB88-vdW": [-0.03, 0.66, 7.1, 8.1, 8.8], "RPBE": [0.14, 0.81, 5.5, 6.7, 7.6], "bonds_at_the_saddle": "C–H 1.55 Å", "log10_prefactor": 13.9}, {"step": "CCCHCHCC* → CCHCHCC* + C*", "rev-vdW-DF2": [-0.12, 1.32, 0.1, 2.5, 4.2], "r²SCAN+rVV10": [-0.11, 1.41, -0.8, 1.7, 3.5], "optB88-vdW": [-0.09, 1.33, 0.0, 2.4, 4.1], "RPBE": [-0.21, 1.23, 1.1, 3.3, 4.9], "bonds_at_the_saddle": "C–C 1.92 Å", "log10_prefactor": 14.1}, {"step": "CCHCHCC* → CCHCHC* + C*", "rev-vdW-DF2": [-1.08, 0.86, 3.5, 5.0, 6.1], "r²SCAN+rVV10": [-1.31, 0.79, 4.2, 5.6, 6.6], "optB88-vdW": [-0.9, 0.99, 2.1, 3.8, 5.1], "RPBE": [-0.89, 0.99, 2.1, 3.9, 5.1], "bonds_at_the_saddle": "C–C 1.81 Å", "log10_prefactor": 12.5}, {"step": "CCHCHC* → CHCHC* + C*", "rev-vdW-DF2": [0.09, 1.32, -0.6, 1.8, 3.5], "r²SCAN+rVV10": [-0.02, 1.3, -0.4, 1.9, 3.6], "optB88-vdW": [0.11, 1.35, -0.9, 1.6, 3.3], "RPBE": [0.13, 1.38, -1.2, 1.3, 3.0], "bonds_at_the_saddle": "C–C 1.78 Å", "log10_prefactor": 13.4}, {"step": "CHCHC* → C2H2* + C*", "rev-vdW-DF2": [-1.18, 0.28, 10.6, 11.0, 11.3], "r²SCAN+rVV10": [-1.29, 0.26, 10.9, 11.2, 11.5], "optB88-vdW": [-1.09, 0.41, 9.1, 9.8, 10.3], "RPBE": [-1.07, 0.4, 9.3, 10.0, 10.4], "bonds_at_the_saddle": "C–C 1.74 Å", "log10_prefactor": 13.5}, {"step": "C2H2* → CHC* + H*", "rev-vdW-DF2": [0.09, 0.79, 6.3, 7.5, 8.4], "r²SCAN+rVV10": [-0.01, 0.75, 6.7, 7.9, 8.7], "optB88-vdW": [0.17, 0.86, 5.4, 6.9, 7.9], "RPBE": [0.16, 0.84, 5.7, 7.1, 8.1], "bonds_at_the_saddle": "C–H 1.54 Å", "log10_prefactor": 14.5}, {"step": "CHC* → C2* + H*", "rev-vdW-DF2": [0.84, 1.5, -1.5, 1.1, 2.9], "r²SCAN+rVV10": [0.73, 1.49, -1.4, 1.2, 3.0], "optB88-vdW": [0.82, 1.49, -1.4, 1.1, 3.0], "RPBE": [0.9, 1.55, -2.1, 0.6, 2.5], "bonds_at_the_saddle": "C–H 1.63 Å", "log10_prefactor": 14.3}, {"step": "C2* → 2 C*", "rev-vdW-DF2": [-1.88, 0.79, 4.3, 5.7, 6.7], "r²SCAN+rVV10": [-2.01, 0.79, 4.3, 5.7, 6.7], "optB88-vdW": [-1.68, 0.91, 3.0, 4.6, 5.8], "RPBE": [-1.75, 0.85, 3.7, 5.2, 6.3], "bonds_at_the_saddle": "C–C 1.80 Å", "log10_prefactor": 12.7}, {"step": "2 H* → H2*, with no saddle by assumption", "times": "9/2", "note": "Many starts of H2* fell apart as they relaxed on the learned potential PET-MAD, so the simulation lets it split and rejoin with no saddle, beside any path that has one. DFT didn't test that.", "reaction_energy_eV": {"rev-vdW-DF2": 0.99, "r²SCAN+rVV10": 1.2, "optB88-vdW": 0.89, "RPBE": 0.8}}, {"step": "H2* → H2(g)", "times": "9/2", "rev-vdW-DF2": [0.05, 0.05, 11.3, 11.2, 11.2], "r²SCAN+rVV10": [0.08, 0.08, 11.0, 11.0, 11.0], "optB88-vdW": [0.07, 0.07, 11.1, 11.1, 11.1], "RPBE": [-0.05, 0.0, 12.4, 12.1, 11.9], "log10_prefactor": 11.7}, {"step": "Rh* → Rh(s)", "reaction_energy_eV": {"rev-vdW-DF2": -0.83, "r²SCAN+rVV10": -0.84, "optB88-vdW": -0.76, "RPBE": -0.67}}]}, {"dose": "NH3", "sum": "6 NH3(g) + 6 C* → 6 HCN(g) + 6 H2(g)", "steps": [{"step": "NH3(g) → NH3*", "times": "6", "rev-vdW-DF2": [-1.17, 0.0, 5.3, 5.2, 5.2], "r²SCAN+rVV10": [-1.29, 0.0, 5.3, 5.2, 5.2], "optB88-vdW": [-1.16, 0.0, 5.3, 5.2, 5.2], "RPBE": [-0.64, 0.0, 5.3, 5.2, 5.2]}, {"step": "NH3* → NH2* + H*", "times": "6", "rev-vdW-DF2": [-0.17, 0.98, 3.0, 4.5, 5.6], "r²SCAN+rVV10": [-0.27, 0.96, 3.2, 4.7, 5.8], "optB88-vdW": [-0.14, 1.03, 2.4, 4.1, 5.2], "RPBE": [0.01, 1.15, 1.2, 3.0, 4.3], "bonds_at_the_saddle": "N–H 1.43 Å", "log10_prefactor": 13.1}, {"step": "NH2* → NH* + H*", "times": "6", "rev-vdW-DF2": [-0.17, 1.12, 3.4, 5.1, 6.4], "r²SCAN+rVV10": [-0.25, 1.15, 3.1, 4.9, 6.1], "optB88-vdW": [-0.1, 1.18, 2.8, 4.6, 5.9], "RPBE": [-0.01, 1.22, 2.3, 4.2, 5.6], "bonds_at_the_saddle": "N–H 1.56 Å", "log10_prefactor": 15.0}, {"step": "NH* → H* + N*", "times": "6", "rev-vdW-DF2": [0.2, 1.38, 0.4, 2.7, 4.3], "r²SCAN+rVV10": [0.18, 1.46, -0.4, 2.0, 3.8], "optB88-vdW": [0.23, 1.43, -0.1, 2.3, 4.0], "RPBE": [0.2, 1.39, 0.3, 2.6, 4.3], "bonds_at_the_saddle": "N–H 1.49 Å", "log10_prefactor": 14.9}, {"step": "C* + N* → CN*", "times": "6", "rev-vdW-DF2": [0.56, 2.21, -10.8, -6.7, -3.8], "r²SCAN+rVV10": [0.61, 2.33, -12.1, -7.8, -4.7], "optB88-vdW": [0.42, 2.18, -10.5, -6.5, -3.6], "RPBE": [0.42, 2.14, -10.1, -6.1, -3.3], "bonds_at_the_saddle": "C–N 1.87 Å", "log10_prefactor": 12.7}, {"step": "CN* + H* → HCN*", "times": "6", "rev-vdW-DF2": [0.09, 0.72, 5.1, 6.4, 7.4], "r²SCAN+rVV10": [0.23, 0.79, 4.3, 5.8, 6.9], "optB88-vdW": [0.06, 0.73, 4.9, 6.3, 7.3], "RPBE": [0.06, 0.72, 5.1, 6.4, 7.4], "bonds_at_the_saddle": "C–H 1.50 Å", "log10_prefactor": 12.7}, {"step": "HCN* → HCN(g)", "times": "6", "rev-vdW-DF2": [2.2, 2.2, -6.0, -2.0, 0.8], "r²SCAN+rVV10": [2.47, 2.47, -8.9, -4.4, -1.2], "optB88-vdW": [2.07, 2.07, -4.7, -0.9, 1.7], "RPBE": [1.39, 1.39, 2.6, 5.1, 6.8], "log10_prefactor": 17.3}, {"step": "2 H* → H2*, with no saddle by assumption", "times": "6", "values": "as above"}, {"step": "H2* → H2(g)", "times": "6", "values": "as above"}]}]}, "competing_reactions": {"fastest_steps_of_each_reactant_and_ligand": {"Rh(MeCp)(chd)*": [{"step": "Rh(MeCp)(chd)* + H* → Rh(chd)* + MeCpH*", "note": "Its top isn't a converged saddle, but is held where a learned potential's was.", "rev-vdW-DF2": [-2.19, 0.21, 10.7, 11.0, 11.3], "r²SCAN+rVV10": [-2.38, 0.22, 10.5, 10.9, 11.2], "optB88-vdW": [-2.2, 0.23, 10.4, 10.8, 11.1], "RPBE": [-1.29, 0.27, 10.0, 10.5, 10.8], "log10_prefactor": 12.8}, {"step": "Rh(MeCp)(chd)* → Rh(cyclo[C(CH2)CHCHCHCH])(chd)* + H*", "values": "as above"}, {"step": "Rh(MeCp)(chd)* → Rh(chd)* + (MeCp)*", "note": "Its top isn't a converged saddle, but is held where a learned potential's was.", "rev-vdW-DF2": [-2.93, 0.2, 10.0, 10.4, 10.6], "r²SCAN+rVV10": [-3.2, 0.23, 9.7, 10.1, 10.4], "optB88-vdW": [-2.9, 0.18, 10.2, 10.5, 10.7], "RPBE": [-1.94, 0.21, 9.9, 10.3, 10.6], "log10_prefactor": 12.1}, {"step": "Rh(MeCp)(chd)* → Rh(MeCp)(chd)(g)", "rev-vdW-DF2": [1.75, 1.75, -1.3, 1.9, 4.2], "r²SCAN+rVV10": [2.19, 2.19, -6.0, -2.0, 0.8], "optB88-vdW": [1.73, 1.73, -1.1, 2.1, 4.3], "RPBE": [-0.17, 0.0, 13.0, 13.1, 13.1], "log10_prefactor": 17.3}], "NH3*": [{"step": "NH3* → NH3(g)", "rev-vdW-DF2": [1.17, 1.17, 3.5, 5.5, 6.8], "r²SCAN+rVV10": [1.29, 1.29, 2.2, 4.3, 5.8], "optB88-vdW": [1.16, 1.16, 3.6, 5.5, 6.8], "RPBE": [0.64, 0.64, 9.1, 10.1, 10.7], "log10_prefactor": 15.7}, {"step": "NH3* → NH2* + H*", "values": "as above"}, {"step": "NH3* + NH* → 2 NH2*", "rev-vdW-DF2": [0.0, 1.07, 1.6, 3.3, 4.6], "r²SCAN+rVV10": [-0.02, 1.14, 0.9, 2.7, 4.0], "optB88-vdW": [-0.04, 1.04, 1.9, 3.6, 4.7], "RPBE": [0.02, 1.03, 2.0, 3.7, 4.8], "bonds_at_the_saddle": "N–H 1.27 Å, N–H 1.32 Å", "log10_prefactor": 12.7}], "(MeCp)*": [{"step": "(MeCp)* → cyclo[C(CH2)CHCHCHCH]* + H*", "rev-vdW-DF2": [-0.33, 0.34, 10.0, 10.4, 10.7], "r²SCAN+rVV10": [-0.43, 0.3, 10.4, 10.8, 11.0], "optB88-vdW": [-0.29, 0.41, 9.2, 9.8, 10.2], "RPBE": [-0.19, 0.46, 8.7, 9.4, 9.8], "bonds_at_the_saddle": "C–H 1.42 Å", "log10_prefactor": 13.4}], "chd*": [{"step": "chd* → cyclo[CH2CHCHCHCHCH]* + H*", "rev-vdW-DF2": [-0.64, 0.18, 12.1, 12.3, 12.4], "r²SCAN+rVV10": [-0.72, 0.16, 12.3, 12.5, 12.6], "optB88-vdW": [-0.59, 0.25, 11.3, 11.6, 11.9], "RPBE": [-0.49, 0.29, 10.9, 11.3, 11.6], "bonds_at_the_saddle": "C–H 1.44 Å", "log10_prefactor": 13.9}, {"step": "chd* → chd(g)", "rev-vdW-DF2": [2.68, 2.68, -10.4, -5.4, -2.0], "r²SCAN+rVV10": [3.12, 3.12, -15.1, -9.3, -5.3], "optB88-vdW": [2.59, 2.59, -9.4, -4.6, -1.3], "RPBE": [1.02, 1.02, 7.3, 9.2, 10.5], "log10_prefactor": 18.1}]}, "the_precursor_alone": {"about": "One dose and purge of the precursor on the clean face at 400 °C, in rev-vdW-DF2's simulation.", "gases_given_off_less_taken_up_per_nm2": {"H2(g)": 8.6, "Rh(MeCp)(chd)(g)": -1.8, "C6H6(g)": 1.3, "cyclo[C(CH2)CHCHCHCH](g)": 0.0056}, "left_on_each_nm2": {"C*": 8.9, "CCHCHCC*": 0.71, "CCHCHC*": 0.19, "CCCHCHCC*": 0.07}, "one_of_its_routes": "Rh(MeCp)(chd)(g) → Rh(s) + C6H6(g) + CCHCHCC* + 7/2 H2(g) + C*", "steps": [{"step": "Rh(MeCp)(chd)(g) → Rh(MeCp)(chd)*", "values": "as above"}, {"step": "Rh(MeCp)(chd)* → Rh(cyclo[C(CH2)CHCHCHCH])(chd)* + H*", "values": "as above"}, {"step": "Rh(cyclo[C(CH2)CHCHCHCH])(chd)* → Rh(chd)* + cyclo[C(CH2)CHCHCHCH]*", "values": "as above"}, {"step": "Rh(chd)* → Rh(cyclo[CH2CHCHCHCHCH])* + H*", "values": "as above"}, {"step": "Rh(cyclo[CH2CHCHCHCHCH])* → Rh* + cyclo[CH2CHCHCHCHCH]*", "values": "as above"}, {"step": "cyclo[CH2CHCHCHCHCH]* → C6H6* + H*", "values": "as above"}, {"step": "cyclo[C(CH2)CHCHCHCH]* → cyclo[C(CH)CHCHCHCH]* + H*", "values": "as above"}, {"step": "C6H6* → C6H6(g)", "values": "as above"}, {"step": "cyclo[C(CH)CHCHCHCH]* → cyclo[C(C)CHCHCHCH]* + H*", "values": "as above"}, {"step": "cyclo[C(C)CHCHCHCH]* → CHCHCHCHCC*", "values": "as above"}, {"step": "CHCHCHCHCC* → CCHCHCHCC* + H*", "values": "as above"}, {"step": "CCHCHCHCC* → CCCHCHCC* + H*", "values": "as above"}, {"step": "CCCHCHCC* → CCHCHCC* + C*", "values": "as above"}, {"step": "2 H* → H2*, with no saddle by assumption", "times": "7/2", "values": "as above"}, {"step": "H2* → H2(g)", "times": "7/2", "values": "as above"}, {"step": "Rh* → Rh(s)", "values": "as above"}]}, "by_thermodynamics": {"about": "Each reactant's most favourable overall reaction by itself or with the film, whatever its rate, among the calculated solids and this network's gases, by rev-vdW-DF2's free energy at 300 °C.", "Rh(MeCp)(chd)": {"reaction": "Rh(MeCp)(chd)(g) → Rh(s) + 33/4 C(s) + 15/4 CH4(g)", "electronic energy, and free energy at 200, 300 and 400 °C with each gas at 1 bar, in eV": {"rev-vdW-DF2": [-4.95, -6.7, -7.03, -7.34], "r²SCAN+rVV10": [-5.11, -6.86, -7.19, -7.49], "optB88-vdW": [-5.15, -6.9, -7.22, -7.53], "RPBE": [-4.02, -5.77, -6.1, -6.41]}, "agreement": "The functionals agree on the sign at 300 °C, where they differ by up to 1.12 eV, or 16% of its mean size."}, "NH3": {"reaction": "NH3(g) → 3/2 H2(g) + 1/2 N2(g)", "electronic energy, and free energy at 200, 300 and 400 °C with each gas at 1 bar, in eV": {"rev-vdW-DF2": [0.84, -0.01, -0.12, -0.24], "r²SCAN+rVV10": [0.99, 0.14, 0.03, -0.09], "optB88-vdW": [0.77, -0.08, -0.19, -0.31], "RPBE": [0.8, -0.05, -0.16, -0.28]}, "agreement": "The functionals disagree on the sign at 300 °C, where they differ by up to 0.22 eV, or 176% of its mean size."}}, "decomposition_in_the_gas": {"method": "Single points in Gaussian bases in our DFT code, on PBE0-D3(BJ) structures, for the single steps that a search with the learned potential OrbMol-v2 found likeliest. Saddles have transition-state theory's rates, and bonds that break without one a ceiling, from rejoining at every collision. The rates are for 10 Pa of the vapour in 100 Pa of N2, and are forward ones alone, so less is lost where the products rejoin. Surfaces, chains and routes of several steps aren't counted, and can be far faster. Against 5 measured rates of silanes' and aluminium alkyls' eliminations at high pressure, the rates were off by a mean factor of 18.1 in ωB97M-V, 19.8 in PBE0-D3(BJ) and 86.0 in r²SCAN-D4. As free-energy barriers, in ωB97M-V, 8 differences between them of over 0.2 eV (0.68 on average) were 29% off, and 100% had the right sign. So ωB97M-V missed our pass mark (tenfold, with differences under 50% off and 85% right in sign). No transition metal's rate was checked, nor the slowing at low pressure. These rates aren't in the simulation.", "Rh(MeCp)(chd)": {"fastest_at_400_°C": "Rh(MeCp)(chd) → Rh(MeCp) + chd", "doubts": ["A cyclic diene can pass its hydrogens to the metal and on to another ligand, or lose them as H2, in several steps, which the total lacks.", "Some of these results are doubtful; see the notes after them."], "log10 of a ceiling on the calculated channels' forward rate per second at 200, 300 and 400 °C": {"ωB97M-V": [-13.5, -7.5, -3.3], "PBE0-D3(BJ)": [-15.7, -9.3, -4.8], "r²SCAN-D4": [-18.0, -11.2, -6.4], "ωB97M(2)": [-20.7, -13.4, -8.3], "CCSD(T)": [-19.2, -12.2, -7.3]}, "notes_on_the_results": {"doubts": ["The fastest channel, Rh(MeCp)(chd) → Rh(MeCp) + chd, needs a change of spin, so its real rate may be lower by many powers of ten.", "ωB97M-V's energy of Rh(MeCp)(chd) → Rh(MeCp) + chd is 52 kJ/mol below CCSD(T)'s 373 (both electronic), so the main value is unsure."]}}, "NH3": {"fastest_at_400_°C": "NH3 → NH2 + H", "log10 of a ceiling on the calculated channels' forward rate per second at 200, 300 and 400 °C": {"ωB97M-V": [-38.2, -29.6, -23.6], "PBE0-D3(BJ)": [-36.8, -28.6, -22.7], "r²SCAN-D4": [-36.3, -28.1, -22.3], "ωB97M(2)": [-38.4, -29.8, -23.8], "CCSD(T)": [-37.9, -29.4, -23.5]}}}}, "simulated_growth": {"about": "Simulated every 25 °C. Growth is the metal's atoms a nm² in the last cycle, and counts from 0.15. It's unlimited, as in chemical vapour deposition, if it's over 30 or if a dose of the precursor by itself still deposits over a quarter as much after 200 to 1,900 s of it, on the shared steps, which lack any traps or routes that this cycle's add. That deposit may then still be changing, by tenfold or more. What one reactant deposits otherwise is named at about that share, and etching is a net loss of the metal. Such rates assume an endless supply of gas. Self-limited growth needn't be saturated, since the cycle may clear the residues that stop a reactant by itself. A window is where growth is self-limited, the metal's share of the deposit is within 9 at.% of the film's, the precursor doesn't go on depositing with its residues, and no foreign solid is named. One is named only if it's favoured at the end of every dose (in unlimited growth, of the precursor's), among the elements and the incomplete set of compounds, nearly all binary, that were calculated. The face also has to hold over one atom a nm² of each of its foreign elements, even if only in whole ligands, so a solid may be favoured within a window too. Of several, the one that gains most for each of its atoms is named, though another may be more stable. Where the cycles swing, and no solid passes that test in all of them, one that passes it in over half of them is named. All four functionals put every checked deposition from a halide, a carbonyl or RuO4 too far uphill, by about half of its enthalpy's mean size, so a lack of growth, or etching, may be false even where they agree.", "doubt": "The precursor's carbon has no sink in the model's main runs, so any that stays shuts the face, and limits the growth by assumption. A lack of deposition by the precursor alone, or a window's upper end, is therefore no sign that it's stable. In the other limit, if its carbon can also become graphite with no barrier, which may be too easy, the precursor alone first goes on depositing at 275 °C in rev-vdW-DF2. Only bare C atoms and chains become graphite, so any other fragments can jam the face, and delay that by over 100 K. Near or below the simulated amounts of N*, DFT's layers rebuild the face or react, so their saturation is unsure, and a real face may go on reacting.", "rev-vdW-DF2": {"outcomes": {"50 to 425 °C": "no growth of Rh, with solid C favoured", "450 to 650 °C": "self-limited growth"}, "°C": [100, 150, 200, 250, 300, 350, 400], "Rh in a cycle": [0, 0, 0, 0, 0, 0.011, 0.075], "Rh from the precursor alone, with no sink for its carbon": [0, 0, 0, 0, 0, 0, 0], "Rh from the precursor alone, if its residues can form solids, and its carbon graphite, with no barrier": [0, 0.0087, 0, 0, 4.0, 12, 140], "C left in broken ligands by its first dose": [17, 17, 17, 17, 16, 14, 14], "at_400_°C_where_the_cycles_give_no_growth": {"left_on_each_nm2": {"C*": 9.1, "N*": 3.6, "CCHCHCC*": 0.73, "CCHCHC*": 0.19}, "most_limiting_step": "C* + N* → CN*, in the dose and purge of NH3. Its barrier on the bare face is 2.21 eV. Made ten times faster both ways, it raises the growth a few cycles later from 0.075 to 0.28, the most of 29 tried that pile up no residue. Over the last 20 of 200 more cycles the mean growth is 0.29 with that haste, and 0.075 without."}}, "r²SCAN+rVV10": {"outcomes": {"50 to 425 °C": "no growth of Rh, with solid C favoured", "450 to 475 °C": "self-limited growth, with solid C favoured", "500 to 650 °C": "self-limited growth"}, "°C": [100, 150, 200, 250, 300, 350, 400], "Rh in a cycle": [0, 0, 0, 0, 0, 0, 0.042], "Rh from the precursor alone, with no sink for its carbon": [0, 0, 0, 0, 0, 0, 0], "Rh from the precursor alone, if its residues can form solids, and its carbon graphite, with no barrier": [0, 0, 0.015, 0, 1.3, 4.9, 28], "still_changing_in_the_last_cycle": "375 °C", "C left in broken ligands by its first dose": [18, 19, 19, 19, 17, 17, 16], "at_400_°C_where_the_cycles_give_no_growth": {"left_on_each_nm2": {"C*": 11, "N*": 6.1, "CCHCHC*": 0.27, "CCHCHCC*": 0.16}, "most_limiting_step": "C* + N* → CN*, in the dose and purge of NH3. Its barrier on the bare face is 2.33 eV. Made ten times faster both ways, it raises the growth a few cycles later from 0.042 to 0.39, the most of 27 tried that pile up no residue. Over the last 20 of 200 more cycles the mean growth is 0.39 with that haste, and 0.042 without."}}, "optB88-vdW": {"outcomes": {"50 to 425 °C": "no growth of Rh, with solid C favoured", "450 to 500 °C": "self-limited growth, with solid C favoured", "525 to 650 °C": "self-limited growth"}, "°C": [100, 150, 200, 250, 300, 350, 400], "Rh in a cycle": [0, 0, 0, 0, 0.0097, 0.016, 0.037], "Rh from the precursor alone, with no sink for its carbon": [0, 0, 0, 0, 0, 0, 0], "Rh from the precursor alone, if its residues can form solids, and its carbon graphite, with no barrier": [0, 0.013, 0, 0.0078, 4.5, 9.1, 110], "where_the_layer_swings_from_cycle_to_cycle_so_that_the_last_ones'_mean_is_given": "450 to 500 °C", "C left in broken ligands by its first dose": [17, 18, 18, 17, 17, 17, 16], "at_400_°C_where_the_cycles_give_no_growth": {"left_on_each_nm2": {"C*": 5.6, "N*": 2.0, "CCHCHCC*": 1.9, "CCHCHC*": 0.14}, "most_limiting_step": "Rh(MeCp)(chd)* → Rh(cyclo[C(CH2)CHCHCHCH])(chd)* + H*, in the dose and purge of Rh(MeCp)(chd). Its barrier on the bare face is 0.42 eV. Made ten times faster both ways, it raises the growth a few cycles later from 0.037 to 0.24, the most of 30 tried that pile up no residue. Over the last 20 of 200 more cycles the mean growth is 0.24 with that haste, and 0.037 without."}}, "RPBE": {"outcomes": {"50 to 650 °C": "no growth of Rh"}, "°C": [100, 150, 200, 250, 300, 350, 400], "Rh in a cycle": [0, 0, 0, 0, 0, 0, 0], "Rh from the precursor alone, with no sink for its carbon": [0, 0, 0, 0, 0, 0, 0], "Rh from the precursor alone, if its residues can form solids, and its carbon graphite, with no barrier": [0, 0, 0, 0, 0, 0, 0], "C left in broken ligands by its first dose": [0, 0, 0, 0, 0, 0.0065, 0.012], "at_400_°C_where_the_cycles_give_no_growth": {"left_on_each_nm2": {"C*": 0.92, "N*": 0.85}, "most_limiting_step": "The face is still slowly filling with C, of which the doses remove less than they bring."}}, "rev-vdW-DF2, if every adsorbate crowds every other": {"50 to 500 °C": "no growth of Rh, with solid C favoured", "525 to 600 °C": "self-limited growth, with solid C favoured", "625 to 650 °C": "self-limited growth"}}, "one_simulated_cycle": {"about": "Cycle 62 of rev-vdW-DF2's simulation at 450 °C, on each nm². Only the largest amounts are given.", "doses": [{"dose": "Rh(MeCp)(chd)", "gases_given_off_less_taken_up": {"H2(g)": 1.3, "N2(g)": 0.34, "Rh(MeCp)(chd)(g)": -0.27, "C6H6(g)": 0.23, "cyclo[C(CH2)CHCHCHCH](g)": 0.013, "HCN(g)": 0.0071}, "left_after_its_purge": {"C*": 8.2, "N*": 0.67}}, {"dose": "NH3", "gases_given_off_less_taken_up": {"H2(g)": 2600, "NH3(g)": -1700, "N2(g)": 870, "HCN(g)": 1.7}, "left_after_its_purge": {"C*": 6.5, "N*": 1.4}}]}, "simulated_window_up_to_400_°C": {"rev-vdW-DF2": "none", "r²SCAN+rVV10": "none", "optB88-vdW": "none", "RPBE": "none", "agreement": "No functional has one.", "rev-vdW-DF2, if every adsorbate crowds every other": "none", "solids_within_a_cycle": "At 450 °C rev-vdW-DF2 favours solid C after Rh(MeCp)(chd), by 0.66 eV an atom. The model keeps such atoms on top, for another dose to remove, so a real film may be less pure, or that solid."}}